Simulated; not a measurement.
{"formula": "GeSi15", "space_group": "P1", "property": "refractive index and optical absorption", "method": {"name": "r²SCAN by independent particles, moved to HSE06's gap, without excitons, local fields, phonons or spin–orbit coupling", "program": "dft", "known_error": "In our tests on 54 crystals with direct gaps over 1.2 eV, it missed the refractive index measured below the gap by 3% on average, while Abbe numbers were about a quarter too high, and absorption near the edge was often only half the measured."}, "notes": ["The onsets share the error of HSE06's gap. In our tests on 150 semiconductors to which it gave 1 to 4 eV, HSE06 missed the measured gap by 0.3 eV on average, and was up to about 1 eV too narrow in ionic ones.", "Coordinates of k are in the reciprocal axes of the conventional cell."], "caution": "Some of these results are doubtful; see the notes after them.", "structure": {"cell": {"a": 8.628, "b": 9.451, "c": 9.45, "alpha": 70.53, "beta": 68.59, "gamma": 68.58}, "sites": [["Ge", "1a", 0, 0, 0], ["Ge", "1a", 0.2509, 0.3141, 0.8117], ["Si", "1a", 0.0006, 0.7513, 0.7488], ["Si", "1a", 0.0007, 0.0014, 0.7457], ["Si", "1a", 0.0007, 0.7504, 0.4994], ["Si", "1a", 0.25, 0.0633, 0.3113], ["Si", "1a", 0.2501, 0.3132, 0.5586], ["Si", "1a", 0.2512, 0.0629, 0.5605], ["Si", "1a", 0.2506, 0.5631, 0.0625], ["Si", "1a", 0.2512, 0.5674, 0.8116], ["Si", "1a", 0.2509, 0.8128, 0.3128], ["Si", "1a", 0.254, 0.8108, 0.0634], ["Si", "1a", 0.5003, 0.1252, 0.1252], ["Si", "1a", 0.5004, 0.3755, 0.124], ["Si", "1a", 0.5001, 0.6249, 0.3754], ["Si", "1a", 0.5, 0.3757, 0.3737], ["Si", "1a", 0.5008, 0.8763, 0.6247], ["Si", "1a", 0.5016, 0.6266, 0.6242], ["Si", "1a", 0.5016, 0.875, 0.8746], ["Si", "1a", 0.504, 0.1233, 0.8754], ["Si", "1a", 0.7469, 0.9364, 0.1905], ["Si", "1a", 0.7496, 0.4391, 0.9369], ["Si", "1a", 0.7494, 0.1887, 0.4371], ["Si", "1a", 0.7493, 0.6875, 0.1875], ["Si", "1a", 0.7506, 0.9382, 0.438], ["Si", "1a", 0.7506, 0.1888, 0.6863], ["Si", "1a", 0.7508, 0.4383, 0.6869], ["Si", "1a", 0.7511, 0.6883, 0.9367], ["Si", "1a", 0.997, 0.2532, 0.0022], ["Si", "1a", 0.9994, 0.2514, 0.2508], ["Si", "1a", 1, 0.5011, 0.4987], ["Si", "1a", 0.9998, 0.5014, 0.2493]], "relaxed_in": "r²SCAN", "starting_structure": "a calculated one from the Open Quantum Materials Database"}, "values": {"refractive_index_at_long_wavelengths": 3.35, "electronic_permittivity": 11.2, "refractive_index_at_589_nm": 3.77, "birefringence_at_long_wavelengths": 0.001, "birefringence_at_589_nm": 0.003, "abbe_number": null, "onset_of_direct_absorption_at_1_per_μm_eV": 2.97, "onset_above_band_gap_eV": 1.84, "onset_of_direct_absorption_at_10_per_μm_eV": 3.18, "direct_absorption_at_589_nm_per_μm": 0.061, "efficiency_of_an_ideal_solar_cell_0.5_μm_thick_by_direct_absorption_percent": 3.1}, "ground_state": {"method": "r²SCAN", "program": "dft", "energy_above_hull_meV_per_atom": 2, "magnetic_order": "none"}, "notes_on_the_results": {"notes": ["Every transition is moved up by 0.36 eV, which makes the least direct gap 1.23 eV, as in HSE06. The band gap in HSE06 is 1.13 eV, and without phonons nothing is absorbed between the two. The calculated cell is nearly 16 copies of a smaller one, whose bands it folds together, so the least direct gap here may be an indirect gap of that smaller cell.", "The transition across r²SCAN's least direct gap, at a point near k = (0.01, −0.07, 0.02) in this cell's folded zone, is forbidden or nearly so: its Kane energy 2|p|²/m is under 0.01 eV. The first transition at that point whose mean Kane energy is 1 eV or more lies 1.87 eV higher.", "Direct absorption that is under 1 per μm, but can still matter in a thick piece, begins at the least direct gap of 1.23 eV.", "The polarisations' onsets lie close together: their spread, from where one reaches 1 per μm to where all do, is 0.07 eV.", "Up to 8 eV, the mean ε₂, smoothed by 0.1 eV, has a peak of 49 at 4.5 eV.", "Light of 589 nm lies above the direct gap, so the index there is the real part of a complex one, which we haven't tested and which can change fast with the wavelength. The mean index rises by 0.4077 from 656 to 486 nm, for an Abbe number of 6.8, which doesn't count, since the crystal absorbs at or near those wavelengths.", "Sunlight (AM1.5G) offers 43.6 mA/cm² above the band gap of 1.13 eV, of which a film 500 nm thick on a mirror, with no reflection at its front, absorbs 4.4 by direct transitions. With only the radiative loss of a perfect absorber with that gap, a film's efficiency would be 3.1%.", "The remaining notes are on the crystal's structure and ground state.", "At its size, the gap in r²SCAN is typically 20 to 40% too narrow, by our tests, and can be under half the real one."]}, "run_times": {"this_property": ["HSE06 single point with band energies (32 atoms, 18 k-points, bands at 7 k-points): 60 s on 32 vCPUs (AMD EPYC).", "r²SCAN single point with independent-particle optics, 2 runs (32 atoms, 60 k-points): 34 s (1 k-point for the optics, 45 empty bands) and 16 min (124 empty bands, k·p interpolation between the k-points) on 16 vCPUs (AMD EPYC).", "Together these used 5.1 vCPU-hours."]}}